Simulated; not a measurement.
{"material": "amorphous Al₇₆Si₂₄ oxynitride with 37% N", "nominal_atomic_percent": {"Al": 32.11, "N": 21.37, "O": 36.39, "Si": 10.14}, "how_its_cells_were_made": "The learned potential PET-MAD-S 1.6 cooled 6 melts of about 99 atoms (starting temperature 3800 to 4400 K) at 85 to 96 K/ps, with its pressure corrected to DFT's, to 45% of their starting temperature, and then to 300 K in a few ps. VASP, in r²SCAN+rVV10 without spin, then relaxed each glass's atoms and volume at 0 K. Springs kept the hot anions from pairing. So fast a quench leaves more disorder than a real glass has, and the composition may really crystallise or unmix.", "cell": "Number 3 of 6. One cell's values scatter about the glass's.", "atoms_in_the_cell": {"Al": 33, "N": 21, "O": 38, "Si": 10}, "structure": {"method": "A learned potential's quench, last relaxed in r²SCAN+rVV10 by our DFT code.", "cubic_cell_side_angstrom": 10.522, "positions_angstrom": {"Al": [[9.96, 7.32, 3.3], [3.01, 1.82, 4.67], [5.33, 3.14, 3.91], [4.61, 6.03, 2.81], [10.41, 8.17, 8.53], [2.24, 7.94, 3.87], [4.72, 5.97, 8.18], [7.43, 7.38, 9.87], [2.01, 5.44, 8.0], [10.38, 1.15, 2.46], [0.29, 9.09, 5.97], [2.45, 2.54, 2.1], [1.74, 0.63, 7.99], [3.06, 9.03, 8.57], [2.94, 4.96, 4.96], [6.63, 4.57, 1.83], [8.18, 3.17, 4.26], [4.31, 1.17, 7.22], [6.57, 1.97, 9.5], [10.5, 6.22, 10.44], [0.13, 3.87, 3.95], [2.59, 6.69, 10.12], [5.4, 0.25, 4.85], [4.03, 3.99, 0.01], [6.2, 5.62, 4.94], [3.85, 8.87, 1.28], [3.8, 1.26, 10.41], [6.3, 2.85, 6.4], [9.68, 1.09, 9.67], [5.87, 8.85, 7.37], [9.11, 8.98, 1.08], [6.77, 7.63, 2.6], [0.88, 2.91, 10.3]], "N": [[2.49, 1.58, 6.56], [2.76, 6.16, 3.43], [6.55, 5.93, 3.11], [3.1, 5.86, 6.56], [4.32, 7.89, 7.71], [9.49, 10.32, 5.33], [1.14, 6.82, 9.0], [1.19, 9.38, 7.67], [8.36, 8.0, 4.06], [2.65, 2.76, 0.3], [10.27, 4.39, 10.31], [8.65, 0.62, 7.98], [3.47, 5.29, 9.33], [3.9, 0.19, 1.33], [2.41, 8.89, 2.42], [9.36, 9.74, 9.97], [1.73, 3.57, 4.98], [4.97, 2.02, 5.38], [6.38, 6.32, 8.9], [1.64, 1.14, 3.02], [3.46, 0.34, 8.78]], "O": [[9.23, 10.13, 2.55], [7.85, 1.96, 5.72], [3.77, 0.15, 4.09], [0.55, 8.11, 4.45], [5.0, 7.76, 2.12], [6.88, 10.3, 3.97], [7.16, 8.73, 6.25], [8.27, 2.5, 9.89], [6.81, 0.35, 10.0], [7.64, 4.82, 0.44], [4.61, 4.76, 4.31], [1.64, 6.1, 0.95], [8.3, 4.47, 8.31], [4.81, 4.84, 1.41], [1.35, 3.9, 2.41], [10.04, 7.56, 1.53], [10.41, 1.64, 0.76], [9.16, 7.1, 9.53], [5.79, 4.65, 7.15], [1.29, 3.91, 7.71], [5.83, 2.03, 7.89], [5.15, 2.6, 10.31], [3.8, 2.66, 3.15], [3.34, 8.26, 10.22], [0.14, 5.73, 3.21], [5.15, 10.23, 6.54], [9.63, 7.87, 6.75], [9.62, 2.42, 3.38], [6.79, 3.09, 2.82], [10.38, 2.08, 6.43], [0.69, 1.65, 8.98], [7.61, 6.18, 6.24], [2.91, 8.41, 5.39], [5.18, 7.06, 5.28], [9.26, 4.41, 4.8], [7.02, 8.78, 8.76], [7.49, 8.12, 1.04], [6.74, 3.94, 5.06]], "Si": [[2.86, 10.49, 2.68], [1.56, 5.51, 2.44], [9.08, 1.09, 6.42], [8.24, 7.67, 5.85], [8.44, 9.82, 4.08], [7.15, 5.43, 7.74], [1.29, 2.86, 6.49], [7.91, 10.12, 9.09], [3.82, 7.36, 6.16], [8.68, 4.09, 9.92]]}}, "density": {"method": "The volume that VASP's r²SCAN+rVV10 gave after the learned potential's quench.", "known_error": "It was 4% from the measured density (root mean square) in 45 oxide glasses and dense films.", "g_per_cm3": 2.96}, "thermal_conductivity": {"method": "Calculated by the harmonic theory of Allen and Feldman, in r²SCAN+rVV10 without spin, by our plane-wave PAW DFT code. That relaxed the cell's atoms again at its volume, to 0.003 eV/Å, and found its force constants by perturbation theory, at 500 eV and Γ. They were interpolated to 4×4×4 wavevectors, with the long-ranged forces of the Born charges. A mode's diffusivity sums its couplings to the others by the heat flux, and we gave that sum's delta function a Gaussian's standard deviation of 1.5 meV, which is four spacings of the lower half of the modes. The modes have Bose–Einstein statistics, and the structure is frozen at every temperature. Anharmonicity, the long free paths of sound waves, any electrons' heat and a film's interfaces are left out.", "known_error": "It usually reads low, and it failed its check on films. For about 55 bulk oxide glasses at room temperature, it gave a median 0.8 of the measured value, and 0.65 to 1.1 for eight in ten. About a quarter of those were measured as diffusivities, which we multiplied by our own heat capacities. For 19 oxide and nitride films the median was 0.8 too, but that range was 0.5 to 1.6, and it predicted the changes between one laboratory's films no better than assuming none. In–Zn and In–Ga–Zn oxides read 0.45 to 0.75, and no oxide of Hf or Zr could be checked. Other temperatures are nearly unchecked, and the cold values can be much lower still, as Si₃N₄'s was at 100 K.", "at_300_k_w_per_m_k": 1.34, "along_x_y_and_z_at_300_k_w_per_m_k": [1.36, 1.31, 1.33], "by_temperature_w_per_m_k": {"100 K": 0.515, "150 K": 0.817, "200 K": 1.05, "250 K": 1.21, "300 K": 1.34, "400 K": 1.5, "500 K": 1.59, "600 K": 1.65}}, "dielectric_response": {"method": "Perturbation theory in r²SCAN+rVV10 by our DFT code, on a shifted 2×2×2 mesh, with the ions' part from the harmonic modes at Γ. One soft mode can dominate that part in a cell.", "known_error": "These weren't themselves checked against measurements. In 356 oxide cells both constants were a median 2% above those of a method in VASP, whose static constant erred by about 25% against measured oxides. That one was 1.6 to 1.8 times too high for five of nine films with much La or Zr, and only 0.4 to 0.6 of the four highest measured constants, those of Nb₂O₅, SrTa₂O₆, LaLuO₃ and a bismuth borate.", "electronic_dielectric_constant": 3.19, "static_dielectric_constant": 8.4, "mean_born_charges_e": {"Al": 2.71, "N": -2.22, "O": -1.93, "Si": 3.08}}, "run_times": ["r²SCAN+rVV10 relaxation, perturbation theory with a field and Allen–Feldman sums in our DFT code (102 atoms): 416 s on 16 vCPUs (AMD EPYC)."]}